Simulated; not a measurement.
{"formula": "Ga2Se2S", "space_group": "Cc", "property": "band gap under pressure", "method": {"name": "r²SCAN, from cells of slightly less and more volume with the shape and atoms relaxed, at 0 K", "program": "dft", "known_error": "In our tests of r²SCAN on nine mostly stiff crystals without moments, the gap's dE/d ln V was on average 1.0 eV from the measured one and its dE/dP 7 meV per GPa, though a soft crystal's error per GPa can be many times that."}, "notes": ["The remaining notes are on the crystal's structure and ground state.", "The gap in r²SCAN is typically 20 to 30% too narrow, by our tests."], "caution": "Some of these results are doubtful; see the notes after them.", "structure": {"cell": {"a": 11.568, "b": 6.802, "c": 7.22, "beta": 120.88}, "sites": [["Ga", "4a", 0, 0.061, 0], ["Ga", "4a", 0.1659, 0.4024, 0.4962], ["Se", "4a", 0.0278, 0.4108, 0.1043], ["Se", "4a", 0.209, 0.0944, 0.6601], ["S", "4a", 0.3668, 0.4253, 0.1241]], "relaxed_in": "r²SCAN", "starting_structure": "a calculated one from the Open Quantum Materials Database"}, "values": {"gap_slope_with_pressure_meV_per_GPa": 34.0, "gap_slope_with_log_volume_eV": -1.09, "least_direct_gap_slope_with_log_volume_eV": -0.96, "hydrostatic_bulk_modulus_GPa": 31.9}, "ground_state": {"method": "r²SCAN", "program": "dft", "energy_above_hull_meV_per_atom": 8, "band_gap_eV": 1.63, "magnetic_order": "none"}, "notes_on_the_results": {"notes": ["With 2% less and more volume (steps of 0.02 in ln V), and the shape and atoms relaxed, the pressure changes by +0.67 and −0.60 GPa, which is a bulk modulus of 31.9 GPa. Each 1% of volume changes a by 0.41%, b by 0.48% and c by 0.16%, and the angles too.", "The r²SCAN gap changes by +22 meV when squeezed and by −21 meV when stretched, so dE/d ln V is −1.09 eV and dE/dP is 34.0 meV per GPa.", "The least direct gap changes by +19 meV when squeezed and by −19 meV when stretched, so its dE/d ln V is −0.96 eV and its dE/dP is 30.1 meV per GPa.", "A slope of under 1 eV in the volume is within the method's error, so even its sign is unsure."]}, "run_times": {"this_property": ["r²SCAN relaxation in a fixed cell, 7 runs (10 atoms, 160 k-points): from 12 s (1 step) to 34 s (7 steps) on 16 vCPUs, summing to 3.0 min.", "r²SCAN single point with band energies, 3 runs (10 atoms, 48 k-points, bands at 56 k-points): 24 to 28 s each on 4 vCPUs (AMD EPYC), summing to 79 s.", "Together these used 54 vCPU-minutes."]}}